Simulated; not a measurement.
{"formula": "Tl3YSb2Se6", "space_group": "C2/m", "property": "orbital make-up of the electronic states", "method": {"name": "r²SCAN+rVV10, with Löwdin's projections of the states", "program": "our DFT code", "known_error": "In our tests on 61 crystals, our DFT code and VASP agreed within 0.05 eV on a centre and 1 point on a share nine times in ten, but another choice of orbitals often changes a share by 10 to 60% of itself, and typically moves a centre by 0.1 eV, or by 0.3 for an early metal's d and 0.7 for a metal's p."}, "notes": ["Our DFT code projects the states on free atoms' orbitals, made orthogonal by Löwdin's method, and our own script averages over energy, so counts and shares are approximate.", "A shell's centre is the mean energy of the middle 80% of its filled states, over all its element's atoms, and its marks are the means around their 10% and 90% points. Its count includes its share of the bonds, so a formally empty shell has one too.", "Energies are from the valence-band top, and states are counted down to −17 eV. A shell may have gaps between its marks, so its centre is a mean and needn't be a level. Weight in a distant band can pull a mark far out, and the centre too.", "The shares of the highest filled and the lowest empty state are means over any states that are degenerate with them. Those within 0.3 eV can differ, since a flatter band nearby can outweigh that state.", "The rest of the states lies in shells that aren't named, such as most elements' outer s, or in no orbital, as between the atoms. Most metals' empty p shells aren't projected on, so their neighbours' counts and shares take in part of that weight.", "The d shell of Y is wide enough to take in part of the neighbours' states, so its weight in the filled states can be too high.", "These states are calculated without spin–orbit coupling, which would split Sb 5p, Se 4p and Tl 6p.", "The remaining notes are on the crystal's structure and ground state.", "Without spin–orbit coupling, a narrow gap in r²SCAN+rVV10 of a compound of Sb, Te, Hg or Tl can be too wide as well as too narrow.", "With spin–orbit coupling a gap in r²SCAN+rVV10 is usually too narrow, so it needn't be nearer the real one than the gap without."], "structure": {"cell": {"a": 7.208, "b": 12.486, "c": 7.943, "beta": 107.59}, "sites": [["Tl", "2a", 0, 0, 0], ["Tl", "4g", 0, 0.3348, 0], ["Y", "2d", 0, 0.5, 0.5], ["Sb", "4h", 0, 0.1666, 0.5], ["Se", "4i", 0.2366, 0, 0.7079], ["Se", "8j", 0.2363, 0.3338, 0.7101]], "relaxed_in": "r²SCAN+rVV10", "starting_structure": "a calculated one from the Alexandria database"}, "values": {"filled_shells": {"Tl 6s": {"electrons_per_atom": 1.9, "centre_eV": -4.72, "lower_mark_eV": -6.0, "upper_mark_eV": -1.0}, "Tl 6p": {"electrons_per_atom": 1.0, "centre_eV": null, "lower_mark_eV": null, "upper_mark_eV": -1.2}, "Y 4d": {"electrons_per_atom": 1.8, "centre_eV": null, "lower_mark_eV": null, "upper_mark_eV": -0.6}, "Sb 5s": {"electrons_per_atom": 1.9, "centre_eV": -8.16, "lower_mark_eV": -12.2, "upper_mark_eV": -0.7}, "Sb 5p": {"electrons_per_atom": 2.4, "centre_eV": null, "lower_mark_eV": null, "upper_mark_eV": -2.3}, "Se 4p": {"electrons_per_atom": 4.6, "centre_eV": -2.47, "lower_mark_eV": -5.3, "upper_mark_eV": -0.8}}, "shares_within_0.3_eV_of_the_valence_band_top_percent": {"Se 4p": 62, "Tl 6s": 12, "Sb 5s": 11, "Y 4d": 7, "Tl 6p": 3, "Sb 5p": 2, "the rest": 3}, "shares_within_0.3_eV_of_the_conduction_band_bottom_percent": {"Tl 6p": 50, "Sb 5p": 23, "Se 4p": 9, "Tl 6s": 1, "Y 4d": 1, "the rest": 16}, "shares_of_the_highest_filled_state_percent": {"Se 4p": 66, "Tl 6s": 17, "Sb 5p": 11, "Tl 6p": 1, "the rest": 4}, "shares_of_the_lowest_empty_state_percent": {"Tl 6p": 53, "Sb 5p": 25, "Se 4p": 5, "the rest": 17}}, "ground_state": {"method": "r²SCAN+rVV10", "program": "our DFT code", "energy_above_hull_meV_per_atom": 5, "magnetic_order": "none"}, "notes_on_the_results": {"notes": ["Part of Tl 6p lies far down, among the s bands, which pull its lower mark down to −13.0 eV, and can pull its centre too, which comes out at −4.64 eV, so neither is given as a value.", "Part of Y 4d lies far down, among the s bands, which pull its lower mark down to −12.0 eV, and can pull its centre too, which comes out at −3.32 eV, so neither is given as a value.", "Part of Sb 5p lies far down, among the s bands, which pull its lower mark down to −10.7 eV, and can pull its centre too, which comes out at −4.21 eV, so neither is given as a value."]}, "run_times": {"this_property": ["Our DFT code, r²SCAN+rVV10 single point with density of states (12 atoms, 4×4×4 k-mesh, 648-point k-mesh for the density of states): 58 s on 16 vCPUs (Intel Xeon)."]}}